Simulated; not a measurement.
{"title": "Pb in place of Si, by its depth in Br-covered Si(001)-2×1", "sort": "surface segregation", "process": "epitaxy on Si from the vapour, or its doping, pretreatment or contamination", "equation": "Pb (deep) + Si (shallow) → Pb (shallow) + Si (deep)", "surface": "Br-covered Si(001)-2×1: rows of dimers, eight to a cell. Each dangling bond bears Br.", "series": [{"series": "surface segregation, as the dopant changes (crystal: Si; face: (001)-2×1; cover: Br)", "what_changes": "the dopant", "here": "Pb"}, {"series": "surface segregation, as the cover changes (dopant: Pb; crystal: Si; face: (001)-2×1)", "what_changes": "the cover", "here": "Br"}], "method": {"slab": "The slab has 14 atomic layers, and was built at the bulk's r²SCAN+rVV10 lattice constants. Its lowest two layers are held, as is the underside's ending of H. The top's reconstruction and cover were chosen, and weren't tested against others. The dopant was relaxed from the lattice's sites. No other form, such as an interstitial, was searched for. For this record DFT relaxed all but the 64 held atoms of the slab's 272 (PbSi₂₂₃H₃₂Br₁₆), in a periodic cell of 15.37 by 15.37 Å at 90° (2.36 nm²) that is 32.5 Å high.", "dft": "Plane-wave PAW DFT in our DFT code, with a cutoff of 510 eV (around which the plane waves fade out), the single k-point (0.25, 0.25), Gaussian smearing of 0.02 eV and a dipole correction. Structures were converged on r²SCAN+rVV10's own forces, to 0.03 eV/Å unless a doubt says otherwise, by our optimiser, in which a learned potential only chooses the next point. Each energy is then a single point with a search for lower electronic states, magnetic ones included. The values in HSE06-D3(BJ), rev-vdW-DF2, RPBE and ωB97M-V are such single points on r²SCAN+rVV10's structures, and not those methods' own minima or saddles. RPBE has no dispersion term, so can put a state that dispersion binds, as it does a large adsorbed molecule, far too high.", "search": "Each slab was relaxed by DFT from the built lattice, with no search for rebuilt forms, so a lower form may exist."}, "known_errors": ["This sort of step missed our check against measurements. Against 6 measured segregation enthalpies on Si(001) and Ge(001), r²SCAN+rVV10 was off by 0.29 eV on average (53% of their mean size), and too low in 4. On the same structures the error was 0.30 eV (53%) in HSE06-D3(BJ), 0.26 eV (47%) in rev-vdW-DF2, 0.28 eV (51%) in RPBE. Of 9 differences over 0.3 eV between those cases, r²SCAN+rVV10 had the right sign in 8, and was off by 0.39 eV (72%) on average. The references are all one laboratory's, from growth that may not have reached equilibrium, and no compound was checked.", "On our structures, mostly of non-metals, VASP's single points repeated 133 of r²SCAN+rVV10's barriers to 0.008 eV on average (1% of their mean size), and 159 reaction energies to 0.012 eV (1%). A finer k-mesh moved such values by under 0.01 eV on average (under 1%), and by 0.17 eV at most.", "Segregation energies can depend more on the k-mesh than that average, where the dopant gives a carrier. A dopant can also give its carrier to the surface's own states, and its energy then needn't have levelled off by the deep reference's layer.", "Energies are electronic ones, extrapolated to no smearing, with no zero-point, thermal or entropy terms and no spin–orbit coupling. They hold for this slab and coverage, and the slab's size wasn't varied for this case."], "values": [{"quantity": "segregation energy to the top atomic layer", "definition": "The neutral slab's energy with the Pb atom there, less that with it in the ninth atomic layer, so it's negative where the shallower site is favoured. There is one Pb atom to 236 Å² of the face, so neither state is the dilute bulk's. In a covered site the Pb atom starts bonded to that site's Br.", "eV": {"r²SCAN+rVV10": -0.29, "HSE06-D3(BJ)": -0.18, "rev-vdW-DF2": -0.35, "RPBE": -0.38, "ωB97M-V": -0.11}, "agreement": "The slab's 4 methods with dispersion agree on the sign, and span 0.24 eV, or 83% of r²SCAN+rVV10's value. RPBE, without dispersion, has the same sign as r²SCAN+rVV10."}, {"quantity": "segregation energy to the second atomic layer", "definition": "As for the value before, at this site.", "eV": {"r²SCAN+rVV10": -0.2, "HSE06-D3(BJ)": -0.16, "rev-vdW-DF2": -0.22, "RPBE": -0.18, "ωB97M-V": -0.16}, "agreement": "The slab's 4 methods with dispersion agree on the sign, and span 0.06 eV, or 30% of r²SCAN+rVV10's value. RPBE, without dispersion, has the same sign as r²SCAN+rVV10."}, {"quantity": "segregation energy to the third atomic layer (between the dimer rows)", "definition": "As for the value before, at this site.", "eV": {"r²SCAN+rVV10": -0.25, "HSE06-D3(BJ)": -0.25, "rev-vdW-DF2": -0.23, "RPBE": -0.24, "ωB97M-V": -0.25}, "agreement": "The slab's 4 methods with dispersion agree on the sign, and span 0.02 eV, or 8% of r²SCAN+rVV10's value. RPBE, without dispersion, has the same sign as r²SCAN+rVV10."}, {"quantity": "segregation energy to the third atomic layer (under a dimer row)", "definition": "As for the value before, at this site.", "eV": {"r²SCAN+rVV10": 0.04, "HSE06-D3(BJ)": 0.08, "rev-vdW-DF2": 0.01, "RPBE": 0.04, "ωB97M-V": 0.07}, "agreement": "The slab's 4 methods with dispersion agree on the sign, and span 0.07 eV. RPBE, without dispersion, has the same sign as r²SCAN+rVV10."}, {"quantity": "segregation energy to the fourth atomic layer (between the dimer rows)", "definition": "As for the value before, at this site.", "eV": {"r²SCAN+rVV10": -0.24, "HSE06-D3(BJ)": -0.23, "rev-vdW-DF2": -0.23, "RPBE": -0.23, "ωB97M-V": -0.23}, "agreement": "The slab's 4 methods with dispersion agree on the sign, and span 0.01 eV, or 4% of r²SCAN+rVV10's value. RPBE, without dispersion, has the same sign as r²SCAN+rVV10."}, {"quantity": "segregation energy to the fourth atomic layer (under a dimer row)", "definition": "As for the value before, at this site.", "eV": {"r²SCAN+rVV10": 0.16, "HSE06-D3(BJ)": 0.17, "rev-vdW-DF2": 0.15, "RPBE": 0.15, "ωB97M-V": 0.17}, "agreement": "The slab's 4 methods with dispersion agree on the sign, and span 0.02 eV, or 13% of r²SCAN+rVV10's value. RPBE, without dispersion, has the same sign as r²SCAN+rVV10."}, {"quantity": "segregation energy to the sixth atomic layer", "definition": "As for the value before, at this site.", "eV": {"r²SCAN+rVV10": -0.02, "HSE06-D3(BJ)": -0.01, "rev-vdW-DF2": -0.02, "RPBE": -0.02, "ωB97M-V": -0.01}, "agreement": "The slab's 4 methods with dispersion agree on the sign, and span 0.01 eV."}], "states": {"about": "All of these are r²SCAN+rVV10's, unless a key names another method. An atom's number is its place in the cell, and a bonded neighbour is any atom within about 1.3 times the sum of the covalent radii, which at a saddle can be a mere contact. Bader's charges are left out where their basins were doubtful, and on a slab with covalent bonds between like atoms, where their signs can mislead. Löwdin's are on another scale, and are too positive by the electrons that their orbitals miss, as their mean shows. A slab's gap and edges are those of the whole thin slab at its k-points, surface states and underside included, so they aren't the material's own. Those points omit Γ, so they can overstate even the slab's gap, and serve only to compare states. The dipole is the whole cell's, and is positive where its positive end is on top.", "each": [{"state": "Pb in the top atomic layer", "formula": "PbSi₂₂₃H₃₂Br₁₆", "forms_relaxed_by_dft": 1, "bonded_neighbours_Å": {"Pb11": "Br271 2.59, Si23 2.64, Si27 2.64, Si12 2.68"}, "loewdin_charges_e": {"Pb11": 0.36, "mean of all atoms": 0.04}, "gap_eV": {"r²SCAN+rVV10": 1.27, "HSE06-D3(BJ)": 1.7}, "band_edges_from_the_vacuum_eV": {"r²SCAN+rVV10": {"highest_filled": -5.92, "lowest_empty": -4.64}, "HSE06-D3(BJ)": {"highest_filled": -6.21, "lowest_empty": -4.51}}, "dipole_e_Å": -1.01, "positions_Å": "Pb11 8.40 7.69 24.78; Si12 11.08 7.69 24.57; Si23 7.73 5.63 23.27; Si27 7.73 9.74 23.27; Br271 7.84 7.69 27.31"}, {"state": "Pb in the second atomic layer", "formula": "PbSi₂₂₃H₃₂Br₁₆", "forms_relaxed_by_dft": 1, "bonded_neighbours_Å": {"Pb23": "Si38 2.59, Si11 2.59, Si7 2.60, Si39 2.66"}, "loewdin_charges_e": {"Pb23": 0.07, "mean of all atoms": 0.04}, "gap_eV": {"r²SCAN+rVV10": 1.29, "HSE06-D3(BJ)": 1.71}, "band_edges_from_the_vacuum_eV": {"r²SCAN+rVV10": {"highest_filled": -5.8, "lowest_empty": -4.51}, "HSE06-D3(BJ)": {"highest_filled": -6.09, "lowest_empty": -4.38}}, "dipole_e_Å": -0.85, "positions_Å": "Si7 8.51 3.64 24.72; Si11 8.51 7.89 24.72; Pb23 7.63 5.77 23.52; Si38 5.59 5.77 21.92; Si39 9.64 5.77 21.79"}, {"state": "Pb in the third atomic layer (between the dimer rows)", "formula": "PbSi₂₂₃H₃₂Br₁₆", "forms_relaxed_by_dft": 1, "bonded_neighbours_Å": {"Pb38": "Si23 2.58, Si22 2.58, Si58 2.60, Si54 2.60"}, "loewdin_charges_e": {"Pb38": 0.09, "mean of all atoms": 0.04}, "gap_eV": {"r²SCAN+rVV10": 1.29, "HSE06-D3(BJ)": 1.71}, "band_edges_from_the_vacuum_eV": {"r²SCAN+rVV10": {"highest_filled": -5.81, "lowest_empty": -4.52}, "HSE06-D3(BJ)": {"highest_filled": -6.1, "lowest_empty": -4.39}}, "dipole_e_Å": -0.86, "positions_Å": "Si22 3.56 5.77 23.45; Si23 7.97 5.77 23.45; Pb38 5.77 5.77 22.12; Si54 5.77 3.69 20.55; Si58 5.77 7.84 20.55"}, {"state": "Pb in the third atomic layer (under a dimer row)", "formula": "PbSi₂₂₃H₃₂Br₁₆", "forms_relaxed_by_dft": 1, "bonded_neighbours_Å": {"Pb39": "Si59 2.56, Si55 2.56, Si24 2.61, Si23 2.61"}, "loewdin_charges_e": {"Pb39": 0.08, "mean of all atoms": 0.04}, "gap_eV": {"r²SCAN+rVV10": 1.28, "HSE06-D3(BJ)": 1.7}, "band_edges_from_the_vacuum_eV": {"r²SCAN+rVV10": {"highest_filled": -5.84, "lowest_empty": -4.55}, "HSE06-D3(BJ)": {"highest_filled": -6.13, "lowest_empty": -4.43}}, "dipole_e_Å": -0.91, "positions_Å": "Si23 7.62 5.77 23.51; Si24 11.60 5.77 23.51; Pb39 9.61 5.77 21.82; Si55 9.61 3.66 20.36; Si59 9.61 7.87 20.36"}, {"state": "Pb in the fourth atomic layer (between the dimer rows)", "formula": "PbSi₂₂₃H₃₂Br₁₆", "forms_relaxed_by_dft": 1, "bonded_neighbours_Å": {"Pb58": "Si74 2.60, Si75 2.60, Si42 2.60, Si38 2.60"}, "loewdin_charges_e": {"Pb58": 0.09, "mean of all atoms": 0.04}, "gap_eV": {"r²SCAN+rVV10": 1.28, "HSE06-D3(BJ)": 1.7}, "band_edges_from_the_vacuum_eV": {"r²SCAN+rVV10": {"highest_filled": -5.81, "lowest_empty": -4.53}, "HSE06-D3(BJ)": {"highest_filled": -6.11, "lowest_empty": -4.4}}, "dipole_e_Å": -0.87, "positions_Å": "Si38 5.77 5.58 22.22; Si42 5.77 9.79 22.22; Pb58 5.77 7.69 20.69; Si74 3.73 7.69 19.08; Si75 7.80 7.69 19.08"}, {"state": "Pb in the fourth atomic layer (under a dimer row)", "formula": "PbSi₂₂₃H₃₂Br₁₆", "forms_relaxed_by_dft": 1, "bonded_neighbours_Å": {"Pb59": "Si76 2.56, Si75 2.56, Si39 2.56, Si43 2.56"}, "loewdin_charges_e": {"Pb59": 0.07, "mean of all atoms": 0.04}, "gap_eV": {"r²SCAN+rVV10": 1.27, "HSE06-D3(BJ)": 1.69}, "band_edges_from_the_vacuum_eV": {"r²SCAN+rVV10": {"highest_filled": -5.82, "lowest_empty": -4.55}, "HSE06-D3(BJ)": {"highest_filled": -6.11, "lowest_empty": -4.42}}, "dipole_e_Å": -0.9, "positions_Å": "Si39 9.61 5.58 21.94; Si43 9.61 9.79 21.94; Pb59 9.61 7.69 20.47; Si75 7.46 7.69 19.09; Si76 11.76 7.69 19.09"}, {"state": "Pb in the sixth atomic layer", "formula": "PbSi₂₂₃H₃₂Br₁₆", "forms_relaxed_by_dft": 1, "bonded_neighbours_Å": {"Pb87": "Si102 2.57, Si75 2.58, Si71 2.58, Si103 2.58"}, "loewdin_charges_e": {"Pb87": 0.08, "mean of all atoms": 0.04}, "gap_eV": {"r²SCAN+rVV10": 1.28, "HSE06-D3(BJ)": 1.7}, "band_edges_from_the_vacuum_eV": {"r²SCAN+rVV10": {"highest_filled": -5.81, "lowest_empty": -4.53}, "HSE06-D3(BJ)": {"highest_filled": -6.1, "lowest_empty": -4.4}}, "dipole_e_Å": -0.88, "positions_Å": "Si71 7.64 3.67 19.35; Si75 7.64 7.87 19.35; Pb87 7.65 5.77 17.86; Si102 5.59 5.77 16.33; Si103 9.78 5.77 16.40"}, {"state": "Pb in the ninth atomic layer", "formula": "PbSi₂₂₃H₃₂Br₁₆", "forms_relaxed_by_dft": 1, "bonded_neighbours_Å": {"Pb139": "Si122 2.57, Si151 2.57, Si155 2.57, Si123 2.57"}, "loewdin_charges_e": {"Pb139": 0.08, "mean of all atoms": 0.04}, "gap_eV": {"r²SCAN+rVV10": 1.28, "HSE06-D3(BJ)": 1.7}, "band_edges_from_the_vacuum_eV": {"r²SCAN+rVV10": {"highest_filled": -5.81, "lowest_empty": -4.53}, "HSE06-D3(BJ)": {"highest_filled": -6.1, "lowest_empty": -4.41}}, "dipole_e_Å": -0.88, "positions_Å": "Si122 5.59 7.69 15.25; Si123 9.79 7.69 15.30; Pb139 7.70 7.69 13.79; Si151 7.69 5.60 12.30; Si155 7.69 9.78 12.30"}]}, "run_times": ["r²SCAN+rVV10 relaxation in our DFT code, with the learned potential PET-MAD choosing the steps, 8 runs (272 atoms): 127 to 499 s each on 16 vCPUs (AMD EPYC, Intel Xeon).", "r²SCAN+rVV10 single point in our DFT code, with a search for lower electronic states, 8 runs (272 atoms): 248 to 914 s each on 16 vCPUs (AMD EPYC, Intel Xeon).", "rev-vdW-DF2 single point in our DFT code, with a search for lower electronic states, 8 runs (272 atoms): 172 to 616 s each on 16 vCPUs (AMD EPYC, Intel Xeon).", "RPBE single point in our DFT code, with a search for lower electronic states, 8 runs (272 atoms): 160 to 561 s each on 16 vCPUs (AMD EPYC, Intel Xeon).", "a run of our DFT code that needed more memory, 7 runs (272 atoms): 678 to 1,246 s each on 16 vCPUs (AMD EPYC, Intel Xeon).", "HSE06-D3(BJ) single point in our DFT code, with a search for lower electronic states, 8 runs (272 atoms): 39 to 53 s each on one H100.", "ωB97M-V single point in our DFT code, with a search for lower electronic states, 8 runs (272 atoms): 156 to 178 s each on one H100."]}